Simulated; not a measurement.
{"formula": "Co8FeS8", "space_group": "Fm-3m", "property": "orbital make-up of the electronic states", "method": {"name": "r²SCAN, with Löwdin's projections of the states", "program": "our DFT code", "known_error": "In our tests on 61 crystals, our DFT code and VASP agreed within 0.05 eV on a centre and 1 point on a share nine times in ten, but another choice of orbitals often changes a share by 10 to 60% of itself, and typically moves a centre by 0.1 eV, or by 0.3 for an early metal's d and 0.7 for a metal's p."}, "notes": ["Our DFT code projects the states on free atoms' orbitals, made orthogonal by Löwdin's method, and our own script averages over energy, so counts and shares are approximate.", "A shell's centre is the mean energy of the middle 80% of its filled states, over all its element's atoms, and its marks are the means around their 10% and 90% points. Its count includes its share of the bonds, so a formally empty shell has one too.", "Energies are from the Fermi level, and states are counted down to −12 eV, or −17 for S 3p. A shell may have gaps between its marks, so its centre is a mean and needn't be a level. Weight in a distant band can pull a mark far out, and the centre too.", "Densities of states are of both spins, and are converged to about 5%, except beside narrow peaks and in dips. Those at the Fermi level are averaged over about 0.1 eV, so beside a steep edge they take in its tail.", "The rest of the states lies in shells that aren't named, such as most elements' outer s, or in no orbital, as between the atoms. Most metals' empty p shells aren't projected on, so their neighbours' counts and shares take in part of that weight."], "caution": "The crystal's structure or ground state is in some doubt; see the notes after the results.", "values": {"filled_shells": {"Co 3d": {"electrons_per_atom": 7.9, "centre_eV": -2.05, "lower_mark_eV": -5.2, "upper_mark_eV": -0.7}, "Fe 3d": {"electrons_per_atom": 6.9, "centre_eV": -1.61, "lower_mark_eV": -5.0, "upper_mark_eV": -0.8}, "S 3p": {"electrons_per_atom": 4.4, "centre_eV": -5.53, "lower_mark_eV": -7.3, "upper_mark_eV": -2.8}}, "states_at_the_fermi_level_per_eV_per_atom": 0.34, "mean_states_per_eV_per_atom_in_ranges_from_the_fermi_level": {"−1.5 to 0 eV": 1.38, "−0.3 to 0 eV": 0.4, "0 to 0.3 eV": 0.39, "0 to 1.5 eV": 0.7}, "shares_at_the_fermi_level_percent": {"Co 3d": 78, "S 3p": 13, "Fe 3d": 1, "the rest": 8}, "states_at_the_fermi_level_per_eV_per_atom_of_its_element": {"Co 3d": 0.57, "Fe 3d": 0.072, "S 3p": 0.095}}, "structure": {"cell": {"a": 9.692}, "sites": [["Co", "32f", 0.3743, 0.3743, 0.3743], ["Fe", "4a", 0, 0, 0], ["S", "8c", 0.25, 0.25, 0.25], ["S", "24e", 0.2356, 0, 0]], "relaxed_in": "r²SCAN", "starting_structure": "a calculated one from the Materials Project"}, "ground_state": {"method": "r²SCAN", "program": "our DFT code", "energy_above_hull_meV_per_atom": 76, "magnetic_order": "ferrimagnetic", "kind_of_order_is_decided_in_this_method": false}, "notes_on_the_results": {"notes": ["Within 1.5 eV of the Fermi level the density of states, per eV and atom and averaged over about 0.1 eV, is highest (2.68) at −0.85 eV. It stays above half of that from −1.68 to −0.63 eV. Within 1.5 eV of the Fermi level it is lowest (0.33) at +0.65 eV.", "The remaining notes are on the crystal's structure and ground state.", "The magnetic order is undecided, since the lowest states are too close to rank with confidence. DFT often gives a metal weak moments that the real one lacks, so this one's may not be real."]}, "run_times": {"this_property": ["Our DFT code, r²SCAN single point with density of states (17 atoms, 7×7×7 k-mesh, 12×12×12 k-mesh for the density of states, spin-polarised): 33 s on 16 vCPUs (AMD EPYC)."]}}